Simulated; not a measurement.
{"formula": "Sr3Cu6P5", "space_group": "Pmmn", "property": "plasma frequency and Fermi velocity", "method": {"name": "r²SCAN", "program": "The DFT code and BoltzTraP2 26.3.1", "known_error": "In our tests on 28 metals, its plasma frequencies missed the measured ones by 13% in the median and were mostly too high, most of all in the magnets Fe and FeSn, at 1.7 and 2.6 times the measured."}, "notes": ["BoltzTraP2 interpolated the bands from 540 irreducible k-points. The sums over the Fermi surface are at 300 K, without spin–orbit coupling. The plasma frequency is Drude's, unscreened. All electrons are taken to have one mean free path λ, which isn't calculated. Correlations that make electrons heavier are left out."], "values": {"plasma_frequency_eV": 3.16, "rms_fermi_velocity_1e5_m_per_s": 4.45, "resistivity_times_mean_free_path_1e-16_ohm_m2": 23.9, "lowest_plasma_frequency_eV": 1.62, "highest_plasma_frequency_eV": 3.92, "resistivity_times_mean_free_path_along_best_axis_1e-16_ohm_m2": 14.8, "resistivity_times_mean_free_path_along_worst_axis_1e-16_ohm_m2": 65.1}, "structure": {"origin_choice": 2, "cell": {"a": 3.957, "b": 12.077, "c": 10.127}, "sites": [["Sr", "2a", 0.25, 0.25, 0.2454], ["Sr", "4e", 0.25, 0.5939, 0.2524], ["Cu", "2b", 0.25, 0.75, 0.5043], ["Cu", "2b", 0.25, 0.75, 0.9871], ["Cu", "4e", 0.25, 0.0778, 0.0074], ["Cu", "4e", 0.25, 0.5657, 0.6107], ["P", "2a", 0.25, 0.25, 0.8923], ["P", "4e", 0.25, 0.1163, 0.506], ["P", "4e", 0.25, 0.5779, 0.8569]], "relaxed_in": "r²SCAN", "starting_structure": "a calculated one from the Alexandria database"}, "ground_state": {"method": "r²SCAN", "program": "dft", "energy_above_hull_meV_per_atom": 51, "magnetic_order": "none"}, "notes_on_the_results": {"notes": ["The plasma frequency is 3.92 eV along a, 3.45 along b and 1.62 along c, with a root mean square of 3.16. On their own k-mesh, these sums have 0.33 states per eV and atom at the Fermi level.", "The resistivity times λ is 14.8 × 10⁻¹⁶ Ω m² along a, 23.5 along b and 65.1 along c, with a harmonic mean of 23.9."]}, "run_times": {"this_property": ["r²SCAN single point with band energies, 8 runs (28 atoms, 96 k-points): from 27 s (bands at 270 k-points) to 2.8 min (bands at 320 k-points) on 16 vCPUs, summing to 9.8 min.", "BoltzTraP2, band interpolation and Boltzmann transport, 4 runs (28 atoms): from 4 s (11 bands, 40 irreducible k-points) to 6 s (12 bands, 540 irreducible k-points) on 4 vCPUs (Intel Xeon), summing to 21 s.", "Together these used 2.6 vCPU-hours."]}}